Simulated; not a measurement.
{"formula": "CoB", "space_group": "Pnma", "property": "relaxed structure and ground state", "method": {"name": "r²SCAN-L", "program": "VASP 6.6.1", "in_general": "The crystal is relaxed with density functional theory in VASP, a plane-wave PAW code, using r²SCAN-L, a meta-GGA functional that takes the density's Laplacian in place of the orbitals' kinetic energy, with spin. DFT starts from a learned potential's guess (PET-MAD or PET-OMat) where that lies near the starting structure, and from the starting structure too where the guess goes far. A few collinear magnetic orders are tried wherever a moment survives, and the relaxation keeps the starting symmetry unless such an order lowers it. All this is at 0 K, for perfectly ordered crystals, without zero-point energy, spin–orbit coupling, a Hubbard U or long-range dispersion forces. VASP gives the energies, forces and stresses, and our own optimiser moves the atoms and the cell, with the stress corrected for the finite cutoff. With moments it converges badly in VASP at these settings. In our tests on 16 small magnets a tenth of its runs failed, and only four crystals had a result after four or more hours on 16 CPUs. Four elements that it doesn't take here converged in it to energies that seem too low by over 0.1 eV per atom, and a compound could do the same.", "caveats": ["In our tests this functional took one or more elements, which it isn't run on, to energies that seem too low by over 0.1 eV per atom. A compound could do the same."]}, "structure": {"cell": {"a": 5.176, "b": 3.051, "c": 3.898}, "sites": [["Co", "4c", 0.1773, 0.25, 0.126], ["B", "4c", 0.0324, 0.25, 0.6241]], "relaxed_in": "r²SCAN-L", "starting_structure": "a measured one from the Crystallography Open Database", "before_relaxation": {"space_group": "Pnma", "cell": {"a": 5.243, "b": 3.037, "c": 3.948}, "sites": [["Co", "4c", 0.18, 0.25, 0.125], ["B", "4c", 0.037, 0.25, 0.64]]}}, "values": {"volume_Å3_per_atom": 7.69, "density_g_per_cm3": 7.53, "formation_energy_eV_per_atom": -0.318, "band_gap_eV": 0.0, "magnetic_order": "none"}, "measured": ["Measured at an unlisted temperature: a = 5.243 Å, b = 3.037 Å and c = 3.948 Å (Wyckoff, Crystal Structures, volume 1, 1963; COD 9008945). The relaxed volume is 2.1% smaller. In the measured cell, the relaxed fractional coordinates put every atom within 0.07 Å of its measured place. One B atom's 2 nearest B in the measured crystal lie at a mean of 1.92 Å, and in the relaxed one the same atoms lie at a mean of 1.84 Å. Either the calculation or the measurement may be at fault, since published coordinates are often much less sure than the cell."], "notes_on_the_results": {"notes": ["Relaxed CoB: space group Pnma, 8 atoms in the primitive cell, 7.69 Å³ per atom, 7.53 g/cm³", "Neighbours: Co has 7 B at 2.08 to 2.14 Å and 8 Co (2 at 2.58, 4 at 2.59 and 2 at 2.76 Å). B has 2 B at 1.84 Å (112° apart) and 7 Co at 2.08 to 2.14 Å.", "Formation energy: −0.318 eV per atom, from ferromagnetic fcc Co (space group Fm-3m, not its usual form) and α-rhombohedral B (space group R-3m).", "Magnetism: no moments. No lower state came from starting with parallel or opposed spins.", "Band gap (r²SCAN-L): none, as the valence and conduction bands overlap, by at least 0.11 eV. The density of states at the Fermi level, averaged over about 0.1 eV, is 0.17 per eV per atom."]}, "run_times": {"this_calculation": ["VASP, r²SCAN-L single point, 7 runs (8 atoms, light settings): from 94 s (72 k-points, spin-polarised) to 6.8 min (336 k-points, spin-polarised) on 4 vCPUs (AMD EPYC), summing to 22 min.", "VASP, r²SCAN-L single point, 4 runs: from 70 s (8 atoms, 336 k-points, spin-polarised, light settings) to 5.1 min (16 atoms, 192 k-points, spin-polarised, light settings) on 16 vCPUs, summing to 13 min.", "The learned potential PET-OMat, finite-difference Hessian to precondition DFT's relaxation (8 atoms): 8 s on 4 vCPUs (Intel Xeon).", "VASP, r²SCAN-L relaxation (8 atoms, 320 k-points, 4 steps): 2.9 min on 16 vCPUs (Intel Xeon).", "VASP, r²SCAN-L single point with band energies (8 atoms, 756 k-points, bands at 1,319 k-points): 9.0 min on 16 vCPUs (AMD EPYC).", "Together these used 8.2 vCPU-hours."]}}